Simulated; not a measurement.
{"formula": "Cu2HgSnTe2S2", "space_group": "C2", "property": "electric field gradients and quadrupole couplings", "method": {"name": "r²SCAN+rVV10", "program": "dft", "known_error": "These runs use's own PAW data, which differ from the ground state's."}, "notes": ["The gradients are for atoms at rest. Vzz is the tensor's principal value of largest size. A coupling is the size of eQVzz/h, for the isotope's tabulated quadrupole moment Q (Stone, IAEA, INDC(NDS)-0833, 2021).", "Spin–orbit coupling is left out, which can move the gradients at and beside Hg, Sn and Te. In our tests it moved some heavy elements' by next to nothing, and Bi's in Bi₂Se₃ by over half.", "We haven't compared a gradient at Hg with measurement, so the known error doesn't cover it.", "The remaining notes are on the crystal's structure and ground state.", "r²SCAN+rVV10 puts Cu's and Ag's filled d levels too high, so such a compound's gap is typically 0.6 to 1.1 eV too narrow, and can close."], "caution": "Some of these results are doubtful; see the notes after them.", "structure": {"cell": {"a": 12.928, "b": 5.87, "c": 5.886, "beta": 116}, "sites": [["Cu", "4c", 0.2498, 0, 0.3033], ["Hg", "2a", 0, 0.4863, 0], ["Sn", "2b", 0, 0.0386, 0.5], ["Te", "4c", 0.1473, 0.763, 0.8891], ["S", "4c", 0.1383, 0.251, 0.3928]], "relaxed_in": "r²SCAN+rVV10", "starting_structure": "a calculated one from the Open Quantum Materials Database"}, "values": {"sites": {"Cu": {"Vzz_1e21_V_per_m2": -2.76, "asymmetry": 0.56, "isotope": "63Cu", "quadrupole_coupling_size_MHz": 14.7, "highest_NQR_line_MHz": 7.71}, "Hg": {"Vzz_1e21_V_per_m2": -3.82, "asymmetry": 0.09, "Vzz_axis": "at 86° to its shortest bond (to S)", "isotope": "201Hg", "quadrupole_coupling_size_MHz": 35.8, "highest_NQR_line_MHz": 17.9}, "Sn": {"Vzz_1e21_V_per_m2": -3.92, "asymmetry": 0.17}, "Te": {"Vzz_1e21_V_per_m2": 36.9, "asymmetry": 0.7}, "S": {"Vzz_1e21_V_per_m2": 8.79, "asymmetry": 0.67, "isotope": "33S", "quadrupole_coupling_size_MHz": 14.8, "highest_NQR_line_MHz": 7.9}}}, "ground_state": {"method": "r²SCAN+rVV10", "program": "dft", "energy_above_hull_meV_per_atom": 53, "magnetic_order": "none"}, "notes_on_the_results": {"notes": ["At Cu, Sn, Te and S, a coarser mesh of k-points may change the gradient by up to a quarter, or by 0.04 × 10²¹ V/m² where it is small."]}, "run_times": {"this_property": ["r²SCAN+rVV10 single point with electric field gradients (8 atoms, 2,000 k-points): 38 s on 16 vCPUs (AMD EPYC).", "r²SCAN+rVV10 single point with electric field gradients on a coarser k-mesh as a check (8 atoms, 972 k-points): 3.2 min on 4 vCPUs (Intel Xeon).", "Together these used 23 vCPU-minutes."]}}